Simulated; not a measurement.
{"formula": "Mg2SnSiAs4", "space_group": "I-4", "property": "point defect", "of": {"defect": "As vacancy"}, "method": {"name": "DD-RSH-CAM supercell at one k-point, with the atoms held where r²SCAN+rVV10 left them after a search in PBEsol, and corrected for its size", "program": "VASP 6.6.1, with our DFT code for the band gap and the permittivities, and pydefect 0.10.1 for the correction", "known_error": "Seven anion vacancies' levels were 0.2 eV from measured ones on average."}, "notes": ["Charges from +3 to −1 were calculated, in a supercell of 48 atoms whose images lie 11.0 Å apart. There, at one mean-value k-point, away from Γ, VASP relaxed 13 defect structures with PBEsol, and then, with r²SCAN+rVV10, the best at each charge that the defect held. A relaxation stops, often at its first step in the second functional, once it is predicted to gain under 4 meV more in the first or 8 meV in the second, and that gain is counted. One that runs out of steps may have up to 50 meV left. The size correction (after Kumagai and Oba) uses a static permittivity of 11.3 to 11.8 by axis.", "The remaining notes are on the crystal's structure and ground state.", "The gap in r²SCAN+rVV10 is typically 20 to 30% too narrow, by our tests."], "caution": "Some of these results are doubtful; see the notes after them.", "values": {"host_band_gap_eV": 2.07, "stable_charges": [3, 1, 0, -1], "further_charges_may_be_stable": true, "transition_levels": [{"charges": "+3/+1", "above_valence_band_eV": 0.08, "below_conduction_band_eV": 1.99}, {"charges": "+1/0", "above_valence_band_eV": 0.97, "below_conduction_band_eV": 1.1}, {"charges": "0/-1", "above_valence_band_eV": 1.24, "below_conduction_band_eV": 0.83}]}, "structure": {"cell": {"a": 5.979, "c": 11.294}, "sites": [["Mg", "2a", 0, 0, 0], ["Mg", "2c", 0, 0.5, 0.25], ["Sn", "2b", 0, 0, 0.5], ["Si", "2d", 0, 0.5, 0.75], ["As", "8g", 0.2297, 0.268, 0.8665]], "relaxed_in": "r²SCAN+rVV10", "starting_structure": "a calculated one from the Open Quantum Materials Database"}, "ground_state": {"method": "r²SCAN+rVV10", "program": "our DFT code", "energy_above_hull_meV_per_atom": 3, "magnetic_order": "none"}, "notes_on_the_results": {"notes": ["VASP then ran DD-RSH-CAM on five of the defect's structures and on the perfect cell, with the atoms held. Those are the states that were stable in r²SCAN or might become so, and the hybrid hasn't tested any other charge. The valence-band top is the perfect cell's highest level, moved by r²SCAN's step from its k-point to the true top, and the gap of 2.1 eV is DD-RSH-CAM's by our DFT code. These values leave out spin–orbit coupling, which narrows the ground state's gap by 0.06 eV. DD-RSH-CAM's share of exact exchange falls from 100% at short range to 11% at long range, which is the inverse of the crystal's electronic permittivity, and is half way between at 0.4 Å.", "As the Fermi level rises through the gap, the defect's charge goes from +3 to +1, then 0, then −1. (+3/+1) lies 0.08 eV above the valence-band top and 1.99 eV below the conduction-band bottom. It takes more than one electron at once, but there the charge +2 lies 0.02 eV higher, so near that a negative U isn't shown. (+1/0) lies 0.97 eV above the valence-band top and 1.10 eV below the conduction-band bottom. (0/−1) lies 1.24 eV above the valence-band top and 0.83 eV below the conduction-band bottom.", "Counting from the valence-band top, the study from r²SCAN+rVV10's energies, in HSE06's gap of 1.9 eV, has (+1/0) at 0.79 eV; (0/−1) at 1.04 eV. That puts (+1/0) 1.10 eV and (0/−1) 0.85 eV below HSE06's conduction-band bottom.", "At a charge of +3, its nearest Si (at first 2.35 Å away) moves about 0.6 Å outwards, its 2 nearest Mg (at first 2.59 to 2.63 Å away) move about 0.4 Å outwards, and its nearest Sn (at first 2.61 Å away) moves about 0.55 Å outwards. At a charge of +1, its nearest Si (at first 2.35 Å away) moves about 0.55 Å outwards, its 2 nearest Mg (at first 2.59 to 2.63 Å away) move about 0.05 Å inwards, and its nearest Sn (at first 2.61 Å away) moves about 0.5 Å inwards. At a charge of 0, with one unpaired electron and 35% of the atoms' spin on one Si, its nearest Si (at first 2.35 Å away) moves about 0.05 Å outwards, its 2 nearest Mg (at first 2.59 to 2.63 Å away) move by up to 0.3 Å inwards, and its nearest Sn (at first 2.61 Å away) moves about 0.45 Å inwards. At a charge of −1, its nearest Si (at first 2.35 Å away) moves about 0.25 Å inwards, its 2 nearest Mg (at first 2.59 to 2.63 Å away) move by 0.1 to 0.6 Å inwards, and its nearest Sn (at first 2.61 Å away) moves about 0.3 Å inwards.", "That near the valence-band top, and at so high a charge, (+3/+1) may not lie in the gap at all, given the error of the correction for the cell's size."]}, "run_times": {"this_property": ["Our DFT code, r²SCAN DFPT permittivity and Born charges with their ground state (8 atoms, 75 k-points, 7×7×7 k-mesh for the density and further k-points of its own for the field's response): 33 s on 16 vCPUs (AMD EPYC).", "Our DFT code, RPA@r²SCAN dielectric matrix at one q-point with its ground state (8 atoms, 4 k-points, 842 empty bands, 150 eV screening cutoff): 15 s on 16 vCPUs (AMD EPYC).", "Our DFT code, DD-RSH-CAM single point (8 atoms, 4×4×4 k-mesh): 42 s on 16 vCPUs (AMD EPYC).", "Our DFT code, DD-RSH-CAM's screened stand-in single point with band energies (8 atoms, 4×4×4 k-mesh, bands at 3 k-points): 65 s on 16 vCPUs (AMD EPYC).", "Our DFT code, r²SCAN single point, 2 runs (8 atoms): 8 s (4×4×4 k-mesh) and 13 s (200 k-points) on 4 vCPUs (AMD EPYC).", "Our DFT code, r²SCAN single point with band energies, 2 runs (8 atoms, 4×4×4 k-mesh): 10 s (bands at 18 k-points) and 19 s (bands at 62 k-points) on 4 vCPUs (AMD EPYC).", "Our DFT code, HSE06 single point with band energies (8 atoms, 4×4×4 k-mesh, bands at 3 k-points): 59 s on 16 vCPUs (AMD EPYC).", "Our DFT code, r²SCAN single point with band energies (8 atoms, 5×5×5 k-mesh, bands at 4 k-points): 9 s on 4 vCPUs (AMD EPYC).", "Our DFT code, r²SCAN DFPT Γ-point phonons, permittivity and Born charges with their ground state (8 atoms, 75 k-points, 7×7×7 k-mesh for the density and further k-points of its own for the field's response): 69 s on 16 vCPUs (AMD EPYC).", "pydefect, finite-size charge corrections, 18 runs: 2 to 3 s each on 4 vCPUs (AMD EPYC), summing to 48 s.", "Its runs, timed or not, include those on the perfect crystal, and the semilocal search for the defect's structures."]}}